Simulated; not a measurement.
{"film": "amorphous In–Ga–Zn oxide (In:Ga:Zn = 1:3:2)", "defect": "one added H", "method": "Plane-wave PAW DFT in VASP 6.6.1, with the potentials In_d, Ga_d_GW, Zn, O and H, at 450 eV, in a periodic amorphous cell of about 72 metal atoms, made self-consistent at the one k-point (¼, ¼, ¼). Each run begins with a rough one in PBEsol, which in a charged cell gives a BRMIX warning, as it starts from neutral atoms. Every run is a single point at a structure that r²SCAN relaxed in our DFT code, in a cell that a learned potential had quenched. A defect's structure is a minimum from a search about one site. It needn't be the lowest there, nor its charge the stable one. The cell has one defect for about 100 O, and a uniform background cancels any charge. Its O are matched to the perfect film's by the least movement, which also names any vacant site, and a distance from the defect is from the nearest of that site and its H. r²SCAN and LAK are meta-GGAs, and HSE06 is a screened hybrid. A quadrupole coupling, as NMR sees it, is C_Q = eQV_zz/h, where V_zz is the largest principal value in size of the electric field gradient at the nucleus, with the atoms at rest and no spin. η is that tensor's asymmetry, from 0 to 1, and near 1 the sign of C_Q means little. Q is 2.85783 for ²H, −25.58 for ¹⁷O, 772 for ¹¹⁵In, 107 for ⁷¹Ga and 122 for ⁶⁷Zn, in mb (Pyykkö, Mol. Phys. 116, 1328, 2018), the last good to 8%. The cores are frozen, so their polarisation is left out. The atoms described are any H, any hydroxyl's O, the nearest metal to any H on metal and, where electrons are trapped, the nearby metal or pair of metals whose spheres gain most s electrons in r²SCAN. Beside an H, those must also match the metals that hold the electrons in our DFT code. If that leaves no O or no metal, the most changed one is added, which is that within 4 Å whose 1s level the defect moves most, up or down. In, Ga and Zn count as bonded to O within 2.65, 2.35 and 2.5 Å, and to H within 2.45, 2.2 and 2.25, and H to O within 1.3.", "film's_making": "The film is modelled by 8 cubic, periodic and stoichiometric cells of 168 atoms, with no surface and no hydrogen of their own. A learned potential cooled each from a melt, at 10 K/ps from 1,900 to 700 K, at no pressure. r²SCAN relaxed the cells to zero pressure, though a cube keeps a shear stress of about 1 GPa, and aged them: it put a vacancy (neutral, and +2) or a proton at each O, or a hydride beside each metal atom, relaxed, undid that and relaxed again, and kept any form that was over 0.04 eV lower with no O–O or metal–metal bond. A wider search can still find lower ones. A sputtered or ALD film isn't made so, and its structure may differ.", "known_errors": "Against PySCF's r²SCAN with all electrons in 11 small molecules, the gradients at In, Ga and Zn were on average 10 to 12% too small with the usual potentials, and 2 to 4% with semicore ones, which free the next s and p shells. With either they were about 4% too small at O, and 3% too large at H. In four cells of amorphous InGaZnO₄, semicore potentials raised In's by 10%, Ga's by 9% and Zn's by 4%. No value here is corrected for that. In five defects' cells with the usual potentials, a cutoff of 600 eV or four k-points moved an element's in r²SCAN by under 1% on average. No larger cell was tried, and no second code has repeated a film.", "lab_check": "Against seven measured couplings of Zn, Ga and O in crystalline oxides and hydroxides, r²SCAN's median miss was 20%, which misses our bar of 15%, LAK's 20% and HSE06's 18%. r²SCAN's were 20 to 26% too small at three Ga, 43% at the one Zn, and up to 17% too large at three O. With semicore potentials, which we tried afterwards, its median miss was 18%. We found none at In or H, or in a film.", "series": "Quadrupole couplings: added H atoms in amorphous In–Ga–Zn oxide (In:Ga:Zn = 1:3:2)", "cell": {"name": "cell 2, site 112", "atoms_with_no_defect": "In12 Ga36 Zn24 O96", "side_Å": 12.81, "film's_density_g/cm³": 5.48}, "charge": "−1", "hydrogen_is": "a hydroxyl", "atoms_within_4_Å_of_the_defect_or_described_below,_by_their_numbers_in_this_cell,_xyz_in_Å": "H 168: 0.00 0.00 0.00; O 138: 0.02 -0.41 0.93; O 108: 0.61 0.68 -1.16; Zn 57: 1.41 0.89 1.48; Ga 46: 1.50 -0.70 -1.92; Ga 23: 0.16 -2.49 0.92; O 95: -1.14 -2.44 -0.52; In 3: -1.96 -0.50 1.91; O 116: 2.06 -1.94 -0.64; Ga 16: 0.40 2.28 -1.91; Zn 48: -2.52 -1.46 -1.31; O 129: -3.29 -0.29 0.28; O 112: 0.18 -1.07 -3.22; O 88: 2.15 2.52 0.82; O 84: -2.53 0.27 -2.32; In 0: -0.94 3.02 1.44; O 134: -1.00 -2.29 2.43; O 79: -0.49 3.51 -0.95; O 122: 1.62 -2.55 2.12; O 119: 3.38 -0.09 1.56; O 103: 1.56 0.59 3.41; Ga 35: -3.61 1.02 -1.01; O 121: -1.48 0.59 3.60; Ga 14: 3.59 -1.59 0.41", "about_this_form": ["In r²SCAN this form's highest filled level lies over the conduction edge or within 0.3 eV of it, so in a larger cell the band may take its electrons.", "Its H is bonded as at charge +1, and metals nearby trap the two further electrons. Except in Ga-rich films with no In, such forms nearly always lie over their site's form at +1 in HSE06, even with the Fermi level at the conduction edge.", "The film doesn't go back once this defect is undone, so its changes include a lasting rearrangement."], "nuclei": [{"nucleus": "²H of atom 168", "is": "a hydroxyl's H", "neighbours_(and_how_many_O_each_metal_has)": "nearest O at 1.016 and 1.47 Å; its O has Zn at 1.98 Å (4 O), Ga at 2.08 Å (5 O), In at 2.21 Å (5 O)", "C_Q_MHz": {"r²SCAN": 0.156, "LAK": 0.151, "HSE06": 0.156}, "η": {"r²SCAN": 0.01, "LAK": 0.01, "HSE06": 0.01}}, {"nucleus": "¹⁷O of atom 138", "is": "a hydroxyl's O", "neighbours_(and_how_many_O_each_metal_has)": "Zn at 1.98 Å (4 O), Ga at 2.08 Å (5 O), In at 2.21 Å (5 O); H at 1.016 Å", "from_the_defect_Å": 1.02, "in_the_perfect_film": "Zn at 1.99 Å (4 O), In at 2.00 Å (5 O), In at 2.09 Å (5 O)", "moved_from_there_Å": 2.01, "in_the_perfect_film_in_r²SCAN": {"C_Q_MHz": 6.07, "η": 0.69}, "C_Q_MHz": {"r²SCAN": -2.14, "LAK": -2.46, "HSE06": -2.19}, "η": {"r²SCAN": 0.82, "LAK": 0.67, "HSE06": 0.82}}, {"nucleus": "¹¹⁵In of atom 0", "is": "a metal with a share of the trapped electrons", "neighbours": "O at 2.28, 2.31, 2.48 and 2.55 Å; nearest metal Zn at 3.18 Å", "from_the_defect_Å": 3.47, "in_the_perfect_film": "O at 2.00, 2.12, 2.16, 2.23 and 2.24 Å; nearest metal Ga at 3.07 Å", "moved_from_there_Å": 0.41, "s_electrons_gained_in_r²SCAN": 0.35, "in_the_perfect_film_in_r²SCAN": {"C_Q_MHz": -257, "η": 0.15}, "C_Q_MHz": {"r²SCAN": -229, "LAK": -232, "HSE06": -237}, "η": {"r²SCAN": 0.81, "LAK": 0.78, "HSE06": 0.8}}], "other_atoms_within_4_Å": {"columns": "the atom (and its neighbours), its distance from the defect in Å, C_Q in MHz in the perfect film in r²SCAN, the same here in r²SCAN, LAK and HSE06, and η here in r²SCAN", "rows": ["O 108 (Ga2, was Ga2Zn) 1.47 5.93 -4.77 -4.49 -4.96 0.97", "Zn 57 (4 O) 2.23 21.8 28.8 29.2 28.9 0.67", "Ga 46 (4 O) 2.54 -17.0 -17.2 -17.0 -17.8 0.55", "Ga 23 (5 O) 2.65 38.8 22.7 22.9 23.4 0.62", "O 95 (InGaZn) 2.75 5.21 4.94 4.52 5.20 0.62", "In 3 (5 O) 2.78 -94 196 193 206 0.53", "O 116 (Ga2Zn, was Ga3Zn) 2.90 -2.97 4.09 3.91 4.20 0.95", "Ga 16 (4 O) 3.01 -14.8 -17.6 -17.5 -18.6 0.47", "Zn 48 (4 O) 3.19 23.7 26.8 27.2 27.3 0.76", "O 129 (In2GaZn) 3.31 -2.48 -3.33 -3.10 -3.54 0.70", "O 112 (Ga3) 3.39 6.07 5.98 5.63 6.15 0.11", "O 88 (Ga2Zn) 3.41 4.51 5.17 4.90 5.34 0.14", "O 84 (Ga2Zn) 3.44 4.31 4.25 4.00 4.39 0.60", "O 134 (In2Ga) 3.48 5.15 5.25 4.95 5.39 0.31", "O 79 (InGa2) 3.67 6.05 5.66 5.24 5.84 0.39", "O 122 (InGaZn) 3.69 2.80 2.51 2.31 2.67 0.76", "O 119 (Ga3Zn, was Ga3) 3.72 4.52 3.82 3.67 3.95 0.38", "O 103 (Ga2Zn) 3.79 5.03 4.88 4.52 5.07 0.70", "Ga 35 (4 O) 3.88 -13.9 -15.1 -15.0 -15.8 0.57", "O 121 (InGaZn) 3.94 2.84 3.76 3.51 3.95 0.73", "Ga 14 (4 O) 3.94 -10.5 -12.1 -12.2 -12.5 0.56"]}, "run_times": ["r²SCAN ground state, with core levels and field gradients, in VASP, 2 runs (168 to 169 atoms): 660 to 726 s each on 16 vCPUs (AMD EPYC).", "LAK ground state, with core levels and field gradients, in VASP (169 atoms): 1,068 s on 16 vCPUs (AMD EPYC).", "HSE06 ground state, with core levels and field gradients, in VASP (169 atoms): 3,990 s on 16 vCPUs (AMD EPYC)."]}